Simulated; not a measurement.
{"formula": "Ca2Pd4P3", "space_group": "I-4m2", "property": "Bader charges", "method": {"name": "r²SCAN, with Bader's analysis of the density", "program": "our DFT code", "known_error": "In our tests on over 100 crystals, our DFT code's and VASP's mean charges of an element differed by 0.01 e in the median, and by about 0.3 e at most, in perchlorates, where our DFT code's match a calculation with all the electrons."}, "notes": ["Sites are numbered by element in the order of the structure's list, and are given only where an element's atoms differ by 0.05 e or more.", "A Bader charge is not an oxidation state: in a salt it's usually smaller, and in an alloy it also counts how the atoms share the space.", "Our own script averages the atoms' charges, and gives any maximum of the density on a bond between two like atoms of a non-metal or metalloid to those atoms.", "Electrons between the atoms, as in an electride, count as an atom's unless the density has a maximum there."], "structure": {"cell": {"a": 4.125, "c": 18.949}, "sites": [["Ca", "4e", 0, 0, 0.1282], ["Pd", "4e", 0, 0, 0.303], ["Pd", "4f", 0, 0.5, 0.4993], ["P", "2c", 0, 0.5, 0.25], ["P", "4e", 0, 0, 0.4263]], "relaxed_in": "r²SCAN", "starting_structure": "a calculated one, made by putting other elements into a structure from the Materials Project or the Crystallography Open Database and relaxing it with the learned potential PET-OMat"}, "values": {"mean_charges_e": {"Ca": 1.45, "Pd": -0.33, "P": -0.52}, "charges_of_unlike_sites_e": {"Pd1": -0.44, "Pd2": -0.22}, "mean_basin_volumes_Å3": {"Ca": 13.1, "Pd": 20.1, "P": 18.2}}, "ground_state": {"method": "r²SCAN", "program": "our DFT code", "energy_above_hull_meV_per_atom": 0, "magnetic_order": "none"}, "run_times": {"this_property": ["Our DFT code, r²SCAN single point with Bader charges (9 atoms, 576 k-points): 28 s on 4 vCPUs (AMD EPYC)."]}}